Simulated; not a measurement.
{"formula": "BaMg11Ag", "space_group": "C2/m", "property": "electric field gradients and quadrupole couplings", "method": {"name": "r²SCAN", "program": "dft", "known_error": "In our tests on 74 crystals, 83 quadrupole couplings of various elements lay typically 10% from the measured ones, and within 25% four times in five, though small ones can be far off."}, "notes": ["The gradients are for atoms at rest. Vzz is the tensor's principal value of largest size. A coupling is the size of eQVzz/h, for the isotope's tabulated quadrupole moment Q (Stone, IAEA, INDC(NDS)-0833, 2021). A site's number counts its element's sites in the structure's order."], "caution": "Some of these results are doubtful; see the notes after them.", "structure": {"cell": {"a": 5.79, "b": 14.86, "c": 7.871, "beta": 109.71}, "sites": [["Ba", "2a", 0, 0, 0], ["Mg", "2c", 0, 0, 0.5], ["Mg", "4e", 0.25, 0.25, 0], ["Mg", "8j", 0.1015, 0.3915, 0.2297], ["Mg", "8j", 0.1746, 0.176, 0.3597], ["Ag", "2d", 0, 0.5, 0.5]], "relaxed_in": "r²SCAN", "starting_structure": "a calculated one from the Alexandria database"}, "values": {"sites": {"Ba": {"Vzz_1e21_V_per_m2": 3.66, "asymmetry": 0.05, "isotope": "137Ba", "quadrupole_coupling_size_MHz": 20.9, "highest_NQR_line_MHz": 10.4}, "Mg1": {"Vzz_1e21_V_per_m2": -0.58, "asymmetry": 0.18, "Vzz_axis": "at 13° to its shortest bond (to Ag)", "isotope": "25Mg", "quadrupole_coupling_size_MHz": 2.79, "highest_NQR_line_MHz": 0.831}, "Mg2": {"Vzz_1e21_V_per_m2": 0.4, "asymmetry": 0.14, "Vzz_axis": "at 90° to its shortest bond (to Mg)", "isotope": "25Mg", "quadrupole_coupling_size_MHz": 1.91, "highest_NQR_line_MHz": 0.572}, "Mg3": {"Vzz_1e21_V_per_m2": -0.73, "asymmetry": 0.55, "Vzz_axis": "at 27° to its shortest bond (to Ag)", "isotope": "25Mg", "quadrupole_coupling_size_MHz": 3.53, "highest_NQR_line_MHz": 1.01}, "Mg4": {"Vzz_1e21_V_per_m2": 0.27, "asymmetry": 0.15, "Vzz_axis": "at 84° to its shortest bond (to Mg)", "isotope": "25Mg", "quadrupole_coupling_size_MHz": 1.3, "highest_NQR_line_MHz": 0.387}, "Ag": {"Vzz_1e21_V_per_m2": -1.68, "asymmetry": 0.51}}}, "ground_state": {"method": "r²SCAN", "program": "dft", "energy_above_hull_meV_per_atom": 17, "magnetic_order": "none"}, "notes_on_the_results": {"notes": ["At Mg2, a coarser mesh of k-points changes the gradient by 8%.", "At Mg4, a coarser mesh of k-points changes the gradient by 9%.", "At Ba and Ag, a coarser mesh of k-points may change the gradient by up to a quarter, or by 0.04 × 10²¹ V/m² where it is small."]}, "run_times": {"this_property": ["r²SCAN single point with electric field gradients, 2 runs (13 atoms): 14 s (324 k-points) and 24 s (648 k-points) on 16 vCPUs (AMD EPYC)."]}}